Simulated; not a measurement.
{"material": "amorphous HfZnO₃ on GaN", "family": "amorphous insulators on GaN and silicon carbide", "design": {"channel": "GaN", "host": "Zn", "guest": "Hf", "share": 0.5, "nitrogen": 0}, "what": "one periodic stack of amorphous HfZnO₃ and GaN(0001), with two interfaces", "formula": "Ga120Hf24Zn24H18N120O81", "method": "Quenched from the melt with the learned potential PET-MAD, and partly relaxed in r²SCAN with the channel's inner planes held. The barriers use this stack's line-up, HSE06 edges for the channel, and dielectric-dependent PBE0 edges for the vibrating glass. The channel is two mirrored halves, whose backs are capped with hydrogen and face each other across a gap.", "check_against_measurements": {"summary": "Barriers for holes were compared with 18 photoemission values from three groups, mostly of simple oxides on GaN. A change of insulator within one group's values was 0.63 eV off, against 1.03 eV for predicting no change, but among the metal oxides alone it was hardly better than predicting no change. Barriers for electrons failed the same check (1.6 eV off, no better than no change), and oxynitrides, the interface's own dipole and the other properties are unchecked.", "properties": {"barrier for holes": {"bar": "missed, with an error in a change of 0.63 eV, where 0.5 was allowed and predicting no change gives 1.03", "least_change_taken_as_resolved": "0.65 eV"}}, "failed": {"barrier for electrons": "an error in a change of 1.63 eV, against a bar of 0.50 and 1.60 for predicting no change"}}, "known_limit": "Against 12 measured cases on GaN and SiC, ten of this method's conduction edges were within about 0.8 eV, as often high as low. MgO's was about 3 eV too low, and that of an oxide of Al and Ti 1.5 eV too high. So a change in the barrier for electrons between insulators was no better than predicting none.", "caveats": ["By our own rule, a cell is partly crystallised if its cations' strongest Bragg peak is over half a perfect crystal's. Glassy ones have 0.15 to 0.4 of it, and some lie between.", "The hybrid's gaps of these glasses can miss those of real films by about 2 eV either way. Silica's is 9.9 eV against a measured 8.9 (Afanas'ev and Stesmans, 2000), and MgO's barriers on GaN are 2.3 eV for holes and 0.1 for electrons, against a measured 1.2 and 2.8 (Supardan and colleagues, 2019)."], "against_photoemission": "This very pair wasn't compared. In the check's HfO₂ on GaN, the barrier for holes is 0.31 eV above the median of 2 series of measurements (whose values span 1.3 eV). In the check's ZnO on GaN, the barrier for holes is 0.71 eV below one group's measured value. This design may miss by another amount.", "quench_ps": 13.8, "partly_crystallised": false, "strongest_bragg_peak_of_the_cations": 0.28, "barriers_ev": {"electrons": 0.97, "holes": 0.885}, "r2scan_gap_at_one_k_point_ev": 2.091, "largest_force_left_ev_angstrom": 0.043, "structure_from_learned_potential": {"lattice_angstrom": [[9.567, 5.524, 0.0], [-9.567, 5.524, 0.0], [0.0, 0.0, 46.97]], "sites_fractional": [["Ga", 0.9913, 0.4957, 0.5978], ["Ga", 0.1601, 0.8328, 0.5989], ["Ga", 0.9924, 0.9961, 0.5971], ["Ga", 0.158, 0.3325, 0.5954], ["Ga", 0.3251, 0.6628, 0.5971], ["Ga", 0.3262, 0.1655, 0.5978], ["Ga", 0.4921, 0.4979, 0.597], ["Ga", 0.6575, 0.83, 0.5988], ["Ga", 0.4899, 0.9964, 0.5967], ["Ga", 0.6601, 0.3316, 0.5962], ["Ga", 0.8302, 0.6627, 0.5979], ["Ga", 0.8241, 0.1624, 0.5967], ["N", 0.159, 0.6651, 0.5847], ["N", 0.326, 0.9988, 0.5838], ["N", 0.1593, 0.1644, 0.5836], ["N", 0.3265, 0.4982, 0.583], ["N", 0.4926, 0.831, 0.5838], ["N", 0.4923, 0.3307, 0.5836], ["N", 0.6632, 0.6661, 0.5848], ["N", 0.8252, 0.9956, 0.5841], ["N", 0.6574, 0.1624, 0.5834], ["N", 0.8272, 0.4972, 0.5831], ["N", 0.994, 0.8306, 0.584], ["N", 0.9903, 0.3295, 0.5831], ["Ga", 0.1656, 0.6667, 0.5427], ["Ga", 0.3322, 0.9998, 0.5423], ["Ga", 0.1659, 0.1661, 0.5421], ["Ga", 0.3329, 0.5001, 0.5418], ["Ga", 0.4995, 0.8331, 0.5423], ["Ga", 0.4988, 0.3328, 0.5421], ["Ga", 0.6668, 0.6671, 0.5428], ["Ga", 0.8322, 0.9992, 0.5424], ["Ga", 0.6655, 0.1661, 0.5419], ["Ga", 0.8329, 0.5, 0.542], ["Ga", 0.9994, 0.8328, 0.5424], ["Ga", 0.9986, 0.3331, 0.5419], ["N", 0.0, 0.5, 0.5284], ["N", 0.1667, 0.8333, 0.5284], ["N", 0.0, 0.0, 0.5284], ["N", 0.1667, 0.3333, 0.5284], ["N", 0.3333, 0.6667, 0.5284], ["N", 0.3333, 0.1667, 0.5284], ["N", 0.5, 0.5, 0.5284], ["N", 0.6667, 0.8333, 0.5284], ["N", 0.5, 0.0, 0.5284], ["N", 0.6667, 0.3333, 0.5284], ["N", 0.8333, 0.6667, 0.5284], ["N", 0.8333, 0.1667, 0.5284], ["Ga", 0.0, 0.5, 0.4868], ["Ga", 0.1667, 0.8333, 0.4868], ["Ga", 0.0, 0.0, 0.4868], ["Ga", 0.1667, 0.3333, 0.4868], ["Ga", 0.3333, 0.6667, 0.4868], ["Ga", 0.3333, 0.1667, 0.4868], ["Ga", 0.5, 0.5, 0.4868], ["Ga", 0.6667, 0.8333, 0.4868], ["Ga", 0.5, 0.0, 0.4868], ["Ga", 0.6667, 0.3333, 0.4868], ["Ga", 0.8333, 0.6667, 0.4868], ["Ga", 0.8333, 0.1667, 0.4868], ["N", 0.1667, 0.6667, 0.4731], ["N", 0.3333, 1.0, 0.4731], ["N", 0.1667, 0.1667, 0.4731], ["N", 0.3333, 0.5, 0.4731], ["N", 0.5, 0.8333, 0.4731], ["N", 0.5, 0.3333, 0.4731], ["N", 0.6667, 0.6667, 0.4731], ["N", 0.8333, 1.0, 0.4731], ["N", 0.6667, 0.1667, 0.4731], ["N", 0.8333, 0.5, 0.4731], ["N", 0.0, 0.8333, 0.4731], ["N", 1.0, 0.3333, 0.4731], ["Ga", 0.1667, 0.6667, 0.4315], ["Ga", 0.3333, 1.0, 0.4315], ["Ga", 0.1667, 0.1667, 0.4315], ["Ga", 0.3333, 0.5, 0.4315], ["Ga", 0.5, 0.8333, 0.4315], ["Ga", 0.5, 0.3333, 0.4315], ["Ga", 0.6667, 0.6667, 0.4315], ["Ga", 0.8333, 1.0, 0.4315], ["Ga", 0.6667, 0.1667, 0.4315], ["Ga", 0.8333, 0.5, 0.4315], ["Ga", 0.0, 0.8333, 0.4315], ["Ga", 1.0, 0.3333, 0.4315], ["N", 0.0, 0.5, 0.4178], ["N", 0.1667, 0.8333, 0.4178], ["N", 0.0, 0.0, 0.4178], ["N", 0.1667, 0.3333, 0.4178], ["N", 0.3333, 0.6667, 0.4178], ["N", 0.3333, 0.1667, 0.4178], ["N", 0.5, 0.5, 0.4178], ["N", 0.6667, 0.8333, 0.4178], ["N", 0.5, 0.0, 0.4178], ["N", 0.6667, 0.3333, 0.4178], ["N", 0.8333, 0.6667, 0.4178], ["N", 0.8333, 0.1667, 0.4178], ["Ga", 0.0, 0.5, 0.3762], ["Ga", 0.1667, 0.8333, 0.3762], ["Ga", 0.0, 0.0, 0.3762], ["Ga", 0.1667, 0.3333, 0.3762], ["Ga", 0.3333, 0.6667, 0.3762], ["Ga", 0.3333, 0.1667, 0.3762], ["Ga", 0.5, 0.5, 0.3762], ["Ga", 0.6667, 0.8333, 0.3762], ["Ga", 0.5, 0.0, 0.3762], ["Ga", 0.6667, 0.3333, 0.3762], ["Ga", 0.8333, 0.6667, 0.3762], ["Ga", 0.8333, 0.1667, 0.3762], ["N", 0.1667, 0.6667, 0.3625], ["N", 0.3333, 1.0, 0.3625], ["N", 0.1667, 0.1667, 0.3625], ["N", 0.3333, 0.5, 0.3625], ["N", 0.5, 0.8333, 0.3625], ["N", 0.5, 0.3333, 0.3625], ["N", 0.6667, 0.6667, 0.3625], ["N", 0.8333, 1.0, 0.3625], ["N", 0.6667, 0.1667, 0.3625], ["N", 0.8333, 0.5, 0.3625], ["N", 0.0, 0.8333, 0.3625], ["N", 1.0, 0.3333, 0.3625], ["H", 0.3333, 1.0, 0.3408], ["H", 0.1667, 0.1667, 0.3408], ["H", 0.3333, 0.5, 0.3408], ["H", 0.5, 0.8333, 0.3408], ["H", 0.6667, 0.6667, 0.3408], ["H", 0.6667, 0.1667, 0.3408], ["H", 0.8333, 0.5, 0.3408], ["H", 0.0, 0.8333, 0.3408], ["H", 1.0, 0.3333, 0.3408], ["Ga", 0.0067, 0.5085, 0.0015], ["Ga", 0.1712, 0.8383, 0.0003], ["Ga", 0.005, 0.0055, 0.0025], ["Ga", 0.1706, 0.3402, 0.9994], ["Ga", 0.3401, 0.6745, 0.0004], ["Ga", 0.3395, 0.1721, 0.0012], ["Ga", 0.5047, 0.5029, 0.001], ["Ga", 0.6708, 0.8382, 0.0007], ["Ga", 0.5036, 0.0057, 0.9991], ["Ga", 0.6737, 0.3379, 0.0018], ["Ga", 0.8375, 0.6697, 0.9991], ["Ga", 0.8391, 0.1755, 0.9983], ["N", 0.1749, 0.6744, 0.0141], ["N", 0.3374, 0.0043, 0.0138], ["N", 0.1716, 0.1738, 0.0135], ["N", 0.3375, 0.5046, 0.0134], ["N", 0.5062, 0.8396, 0.0139], ["N", 0.5049, 0.3378, 0.0144], ["N", 0.6711, 0.6709, 0.013], ["N", 0.8369, 0.0068, 0.0131], ["N", 0.6715, 0.1685, 0.0135], ["N", 0.8385, 0.5073, 0.0146], ["N", 0.0026, 0.8368, 0.014], ["N", 0.005, 0.3393, 0.0136], ["Ga", 0.168, 0.6679, 0.0555], ["Ga", 0.3341, 0.0002, 0.0553], ["Ga", 0.1678, 0.1683, 0.0554], ["Ga", 0.3336, 0.5005, 0.0551], ["Ga", 0.5007, 0.8344, 0.0553], ["Ga", 0.5007, 0.3338, 0.0557], ["Ga", 0.6677, 0.6672, 0.0551], ["Ga", 0.8334, 0.0014, 0.0552], ["Ga", 0.6673, 0.1662, 0.055], ["Ga", 0.834, 0.5013, 0.0556], ["Ga", 0.0002, 0.833, 0.0554], ["Ga", 0.0004, 0.3337, 0.0551], ["N", 0.0, 0.5, 0.0689], ["N", 0.1667, 0.8333, 0.0689], ["N", 0.0, 0.0, 0.0689], ["N", 0.1667, 0.3333, 0.0689], ["N", 0.3333, 0.6667, 0.0689], ["N", 0.3333, 0.1667, 0.0689], ["N", 0.5, 0.5, 0.0689], ["N", 0.6667, 0.8333, 0.0689], ["N", 0.5, 0.0, 0.0689], ["N", 0.6667, 0.3333, 0.0689], ["N", 0.8333, 0.6667, 0.0689], ["N", 0.8333, 0.1667, 0.0689], ["Ga", 0.0, 0.5, 0.1106], ["Ga", 0.1667, 0.8333, 0.1106], ["Ga", 0.0, 0.0, 0.1106], ["Ga", 0.1667, 0.3333, 0.1106], ["Ga", 0.3333, 0.6667, 0.1106], ["Ga", 0.3333, 0.1667, 0.1106], ["Ga", 0.5, 0.5, 0.1106], ["Ga", 0.6667, 0.8333, 0.1106], ["Ga", 0.5, 0.0, 0.1106], ["Ga", 0.6667, 0.3333, 0.1106], ["Ga", 0.8333, 0.6667, 0.1106], ["Ga", 0.8333, 0.1667, 0.1106], ["N", 0.1667, 0.6667, 0.1242], ["N", 0.3333, 1.0, 0.1242], ["N", 0.1667, 0.1667, 0.1242], ["N", 0.3333, 0.5, 0.1242], ["N", 0.5, 0.8333, 0.1242], ["N", 0.5, 0.3333, 0.1242], ["N", 0.6667, 0.6667, 0.1242], ["N", 0.8333, 1.0, 0.1242], ["N", 0.6667, 0.1667, 0.1242], ["N", 0.8333, 0.5, 0.1242], ["N", 0.0, 0.8333, 0.1242], ["N", 1.0, 0.3333, 0.1242], ["Ga", 0.1667, 0.6667, 0.1659], ["Ga", 0.3333, 1.0, 0.1659], ["Ga", 0.1667, 0.1667, 0.1659], ["Ga", 0.3333, 0.5, 0.1659], ["Ga", 0.5, 0.8333, 0.1659], ["Ga", 0.5, 0.3333, 0.1659], ["Ga", 0.6667, 0.6667, 0.1659], ["Ga", 0.8333, 1.0, 0.1659], ["Ga", 0.6667, 0.1667, 0.1659], ["Ga", 0.8333, 0.5, 0.1659], ["Ga", 0.0, 0.8333, 0.1659], ["Ga", 1.0, 0.3333, 0.1659], ["N", 0.0, 0.5, 0.1795], ["N", 0.1667, 0.8333, 0.1795], ["N", 0.0, 0.0, 0.1795], ["N", 0.1667, 0.3333, 0.1795], ["N", 0.3333, 0.6667, 0.1795], ["N", 0.3333, 0.1667, 0.1795], ["N", 0.5, 0.5, 0.1795], ["N", 0.6667, 0.8333, 0.1795], ["N", 0.5, 0.0, 0.1795], ["N", 0.6667, 0.3333, 0.1795], ["N", 0.8333, 0.6667, 0.1795], ["N", 0.8333, 0.1667, 0.1795], ["Ga", 0.0, 0.5, 0.2212], ["Ga", 0.1667, 0.8333, 0.2212], ["Ga", 0.0, 0.0, 0.2212], ["Ga", 0.1667, 0.3333, 0.2212], ["Ga", 0.3333, 0.6667, 0.2212], ["Ga", 0.3333, 0.1667, 0.2212], ["Ga", 0.5, 0.5, 0.2212], ["Ga", 0.6667, 0.8333, 0.2212], ["Ga", 0.5, 0.0, 0.2212], ["Ga", 0.6667, 0.3333, 0.2212], ["Ga", 0.8333, 0.6667, 0.2212], ["Ga", 0.8333, 0.1667, 0.2212], ["N", 0.1667, 0.6667, 0.2348], ["N", 0.3333, 1.0, 0.2348], ["N", 0.1667, 0.1667, 0.2348], ["N", 0.3333, 0.5, 0.2348], ["N", 0.5, 0.8333, 0.2348], ["N", 0.5, 0.3333, 0.2348], ["N", 0.6667, 0.6667, 0.2348], ["N", 0.8333, 1.0, 0.2348], ["N", 0.6667, 0.1667, 0.2348], ["N", 0.8333, 0.5, 0.2348], ["N", 0.0, 0.8333, 0.2348], ["N", 1.0, 0.3333, 0.2348], ["H", 0.3333, 1.0, 0.2565], ["H", 0.1667, 0.1667, 0.2565], ["H", 0.3333, 0.5, 0.2565], ["H", 0.5, 0.8333, 0.2565], ["H", 0.6667, 0.6667, 0.2565], ["H", 0.6667, 0.1667, 0.2565], ["H", 0.8333, 0.5, 0.2565], ["H", 0.0, 0.8333, 0.2565], ["H", 1.0, 0.3333, 0.2565], ["O", 0.3353, 0.6613, 0.6363], ["Zn", 0.2474, 0.2497, 0.8827], ["O", 0.8143, 0.3054, 0.6843], ["Hf", 0.0044, 0.7653, 0.8272], ["O", 0.18, 0.3569, 0.959], ["O", 0.1999, 0.4855, 0.738], ["O", 0.4845, 0.5904, 0.7454], ["O", 0.9972, 0.9515, 0.7429], ["Zn", 0.7637, 0.0443, 0.8819], ["O", 0.6247, 0.9978, 0.6844], ["O", 0.8604, 0.0173, 0.9137], ["O", 0.0019, 0.7335, 0.6893], ["Hf", 0.0486, 0.5149, 0.8802], ["O", 0.0091, 0.0163, 0.9621], ["Zn", 0.2114, 0.8647, 0.882], ["Zn", 0.5385, 0.9508, 0.7227], ["O", 0.4092, 0.6709, 0.6926], ["Zn", 0.9754, 0.3151, 0.6572], ["O", 0.5802, 0.3035, 0.9089], ["O", 0.8712, 0.2095, 0.9591], ["O", 0.246, 0.576, 0.8613], ["O", 0.4711, 0.6885, 0.9121], ["O", 0.0771, 0.5286, 0.6903], ["O", 0.4973, 0.4885, 0.9609], ["O", 0.1474, 0.2061, 0.8479], ["Zn", 0.3722, 0.4053, 0.7999], ["O", 0.324, 0.8504, 0.6872], ["Hf", 0.0109, 0.6721, 0.9349], ["O", 0.371, 0.6831, 0.9613], ["O", 0.4831, 0.1625, 0.6821], ["O", 0.1767, 0.9208, 0.8475], ["Hf", 0.6558, 0.6923, 0.7138], ["O", 0.6808, 0.3412, 0.9635], ["O", 0.1579, 0.8452, 0.9612], ["O", 0.6826, 0.8452, 0.9596], ["O", 0.6495, 0.8544, 0.7357], ["O", 0.4724, 0.9927, 0.6378], ["Zn", 0.6463, 0.5035, 0.6513], ["Hf", 0.0688, 0.3229, 0.7636], ["O", 0.6995, 0.8893, 0.7892], ["Hf", 0.578, 0.3773, 0.8703], ["O", 0.9748, 0.3848, 0.8454], ["O", 0.151, 0.148, 0.9162], ["Hf", 0.6467, 0.1735, 0.6596], ["O", 0.9321, 0.3311, 0.7923], ["Zn", 0.4119, 0.5788, 0.8752], ["O", 0.9741, 0.4734, 0.6364], ["Zn", 0.8097, 0.9415, 0.8216], ["O", 0.2971, 0.1508, 0.6372], ["Hf", 0.9202, 0.5432, 0.6715], ["Zn", 0.6824, 0.6449, 0.829], ["O", 0.3881, 0.8025, 0.7461], ["Zn", 0.5549, 0.3442, 0.6992], ["O", 0.5422, 0.5847, 0.7981], ["Hf", 0.0185, 0.2466, 0.8273], ["O", 0.0345, 0.3462, 0.9038], ["O", 0.6532, 0.3271, 0.6354], ["Zn", 0.258, 0.1137, 0.8343], ["Hf", 0.1495, 0.1792, 0.6594], ["O", 0.9682, 0.144, 0.6799], ["O", 0.6698, 0.3561, 0.7848], ["Zn", 0.9587, 0.8263, 0.6583], ["O", 0.1183, 0.7163, 0.7418], ["Hf", 0.5156, 0.7444, 0.7724], ["Zn", 0.7902, 0.2117, 0.7192], ["Hf", 0.531, 0.8565, 0.9375], ["O", 0.6002, 0.9953, 0.9036], ["Hf", 0.0186, 0.2118, 0.9315], ["O", 0.8395, 0.6463, 0.6375], ["O", 0.3569, 0.4196, 0.9032], ["Zn", 0.5238, 0.3355, 0.9457], ["Hf", 0.3453, 0.4183, 0.7236], ["O", 0.7024, 0.3528, 0.8449], ["Hf", 0.1574, 0.0702, 0.7714], ["O", 0.3254, 0.0097, 0.9085], ["O", 0.7329, 0.493, 0.6872], ["O", 0.8101, 0.8403, 0.6883], ["O", 0.6386, 0.8406, 0.6382], ["O", 0.1002, 0.8869, 0.7919], ["Hf", 0.857, 0.4397, 0.8169], ["O", 0.01, 0.8487, 0.9168], ["O", 0.4987, 0.9875, 0.9603], ["Zn", 0.3395, 0.502, 0.6566], ["O", 0.1547, 0.7012, 0.9039], ["Hf", 0.4706, 0.8198, 0.6614], ["O", 0.2553, 0.3465, 0.6856], ["O", 0.8503, 0.6947, 0.9592], ["O", 0.4655, 0.3179, 0.7372], ["O", 0.5664, 0.5497, 0.8612], ["O", 0.0078, 0.5345, 0.9633], ["Zn", 0.8278, 0.9828, 0.757], ["Hf", 0.2944, 0.9953, 0.6651], ["Zn", 0.6923, 0.5418, 0.7741], ["O", 0.8989, 0.4957, 0.9112], ["O", 0.148, 0.3338, 0.6349], ["O", 0.0205, 0.1257, 0.7918], ["O", 0.1622, 0.0379, 0.6864], ["Hf", 0.3604, 0.5135, 0.9387], ["O", 0.1982, 0.4103, 0.8021], ["Hf", 0.2349, 0.8047, 0.7757], ["O", 0.8228, 0.6032, 0.8069], ["Zn", 0.8046, 0.9857, 0.6586], ["Zn", 0.9682, 0.7555, 0.7289], ["O", 0.8012, 0.1536, 0.6361], ["Zn", 0.9765, 0.013, 0.7063], ["Zn", 0.525, 0.1126, 0.9095], ["O", 0.3469, 0.1742, 0.9617], ["O", 0.3957, 0.2272, 0.8619], ["O", 0.7709, 0.6579, 0.7413], ["O", 0.3242, 0.0181, 0.7645], ["Hf", 0.5092, 0.2077, 0.7631], ["O", 0.3346, 0.2148, 0.797], ["O", 0.3674, 0.7467, 0.7981], ["Zn", 0.2232, 0.5895, 0.8207], ["O", 0.8567, 0.8164, 0.8379], ["O", 0.9657, 0.6061, 0.8538], ["Hf", 0.2331, 0.6667, 0.7126], ["O", 0.1579, 0.853, 0.6377], ["Zn", 0.842, 0.3649, 0.9436], ["Hf", 0.8643, 0.8695, 0.9382], ["O", 0.4867, 0.4951, 0.6358], ["O", 0.9839, 0.996, 0.6369], ["O", 0.6113, 0.1394, 0.7395], ["O", 0.2034, 0.2538, 0.7492], ["O", 0.0929, 0.6505, 0.8043], ["O", 0.9082, 0.1726, 0.7411], ["O", 0.5177, 0.5066, 0.6966], ["Hf", 0.2042, 0.0223, 0.9368], ["O", 0.8378, 0.091, 0.8455]]}, "structure_after_r2scan": {"lattice_angstrom": [[9.567, 5.524, 0.0], [-9.567, 5.524, 0.0], [0.0, 0.0, 46.97]], "sites_fractional": [["Ga", 0.9933, 0.4944, 0.5977], ["Ga", 0.162, 0.8316, 0.5988], ["Ga", 0.9946, 0.995, 0.5972], ["Ga", 0.1601, 0.3309, 0.5957], ["Ga", 0.3273, 0.6613, 0.5972], ["Ga", 0.3281, 0.1638, 0.5979], ["Ga", 0.4942, 0.4967, 0.5971], ["Ga", 0.6602, 0.8293, 0.5984], ["Ga", 0.4921, 0.9949, 0.5968], ["Ga", 0.6621, 0.33, 0.5963], ["Ga", 0.8319, 0.6612, 0.5979], ["Ga", 0.8264, 0.1613, 0.5966], ["N", 0.1612, 0.6639, 0.5847], ["N", 0.3282, 0.9976, 0.5839], ["N", 0.1615, 0.1632, 0.5837], ["N", 0.3284, 0.4967, 0.5831], ["N", 0.4946, 0.8299, 0.5838], ["N", 0.4943, 0.3294, 0.5837], ["N", 0.665, 0.6649, 0.5847], ["N", 0.8277, 0.9949, 0.5839], ["N", 0.6594, 0.1611, 0.5835], ["N", 0.8289, 0.4958, 0.5831], ["N", 0.9959, 0.8294, 0.584], ["N", 0.9927, 0.3285, 0.5831], ["Ga", 0.1659, 0.6666, 0.5428], ["Ga", 0.3326, 0.9998, 0.5424], ["Ga", 0.1662, 0.1661, 0.5422], ["Ga", 0.333, 0.4999, 0.5419], ["Ga", 0.4997, 0.8331, 0.5423], ["Ga", 0.499, 0.3327, 0.5423], ["Ga", 0.6671, 0.6669, 0.5428], ["Ga", 0.8326, 0.9991, 0.5424], ["Ga", 0.6656, 0.1659, 0.542], ["Ga", 0.8331, 0.4999, 0.542], ["Ga", 0.9996, 0.8327, 0.5425], ["Ga", 0.9989, 0.333, 0.5419], ["N", 0.0, 0.5, 0.5284], ["N", 0.1667, 0.8333, 0.5284], ["N", 0.0, 0.0, 0.5284], ["N", 0.1667, 0.3333, 0.5284], ["N", 0.3333, 0.6667, 0.5284], ["N", 0.3333, 0.1667, 0.5284], ["N", 0.5, 0.5, 0.5284], ["N", 0.6667, 0.8333, 0.5284], ["N", 0.5, 0.0, 0.5284], ["N", 0.6667, 0.3333, 0.5284], ["N", 0.8333, 0.6667, 0.5284], ["N", 0.8333, 0.1667, 0.5284], ["Ga", 0.0, 0.5, 0.4868], ["Ga", 0.1667, 0.8333, 0.4868], ["Ga", 0.0, 0.0, 0.4868], ["Ga", 0.1667, 0.3333, 0.4868], ["Ga", 0.3333, 0.6667, 0.4868], ["Ga", 0.3333, 0.1667, 0.4868], ["Ga", 0.5, 0.5, 0.4868], ["Ga", 0.6667, 0.8333, 0.4868], ["Ga", 0.5, 0.0, 0.4868], ["Ga", 0.6667, 0.3333, 0.4868], ["Ga", 0.8333, 0.6667, 0.4868], ["Ga", 0.8333, 0.1667, 0.4868], ["N", 0.1667, 0.6667, 0.4731], ["N", 0.3333, 1.0, 0.4731], ["N", 0.1667, 0.1667, 0.4731], ["N", 0.3333, 0.5, 0.4731], ["N", 0.5, 0.8333, 0.4731], ["N", 0.5, 0.3333, 0.4731], ["N", 0.6667, 0.6667, 0.4731], ["N", 0.8333, 1.0, 0.4731], ["N", 0.6667, 0.1667, 0.4731], ["N", 0.8333, 0.5, 0.4731], ["N", 0.0, 0.8333, 0.4731], ["N", 1.0, 0.3333, 0.4731], ["Ga", 0.1667, 0.6667, 0.4315], ["Ga", 0.3333, 1.0, 0.4315], ["Ga", 0.1667, 0.1667, 0.4315], ["Ga", 0.3333, 0.5, 0.4315], ["Ga", 0.5, 0.8333, 0.4315], ["Ga", 0.5, 0.3333, 0.4315], ["Ga", 0.6667, 0.6667, 0.4315], ["Ga", 0.8333, 1.0, 0.4315], ["Ga", 0.6667, 0.1667, 0.4315], ["Ga", 0.8333, 0.5, 0.4315], ["Ga", 0.0, 0.8333, 0.4315], ["Ga", 1.0, 0.3333, 0.4315], ["N", 0.0, 0.5, 0.4178], ["N", 0.1667, 0.8333, 0.4178], ["N", 0.0, 0.0, 0.4178], ["N", 0.1667, 0.3333, 0.4178], ["N", 0.3333, 0.6667, 0.4178], ["N", 0.3333, 0.1667, 0.4178], ["N", 0.5, 0.5, 0.4178], ["N", 0.6667, 0.8333, 0.4178], ["N", 0.5, 0.0, 0.4178], ["N", 0.6667, 0.3333, 0.4178], ["N", 0.8333, 0.6667, 0.4178], ["N", 0.8333, 0.1667, 0.4178], ["Ga", 0.0, 0.5, 0.3762], ["Ga", 0.1667, 0.8333, 0.3762], ["Ga", 0.0, 0.0, 0.3762], ["Ga", 0.1667, 0.3333, 0.3762], ["Ga", 0.3333, 0.6667, 0.3762], ["Ga", 0.3333, 0.1667, 0.3762], ["Ga", 0.5, 0.5, 0.3762], ["Ga", 0.6667, 0.8333, 0.3762], ["Ga", 0.5, 0.0, 0.3762], ["Ga", 0.6667, 0.3333, 0.3762], ["Ga", 0.8333, 0.6667, 0.3762], ["Ga", 0.8333, 0.1667, 0.3762], ["N", 0.1667, 0.6667, 0.3625], ["N", 0.3333, 1.0, 0.3625], ["N", 0.1667, 0.1667, 0.3625], ["N", 0.3333, 0.5, 0.3625], ["N", 0.5, 0.8333, 0.3625], ["N", 0.5, 0.3333, 0.3625], ["N", 0.6667, 0.6667, 0.3625], ["N", 0.8333, 1.0, 0.3625], ["N", 0.6667, 0.1667, 0.3625], ["N", 0.8333, 0.5, 0.3625], ["N", 0.0, 0.8333, 0.3625], ["N", 1.0, 0.3333, 0.3625], ["H", 0.3333, 1.0, 0.3408], ["H", 0.1667, 0.1667, 0.3408], ["H", 0.3333, 0.5, 0.3408], ["H", 0.5, 0.8333, 0.3408], ["H", 0.6667, 0.6667, 0.3408], ["H", 0.6667, 0.1667, 0.3408], ["H", 0.8333, 0.5, 0.3408], ["H", 0.0, 0.8333, 0.3408], ["H", 1.0, 0.3333, 0.3408], ["Ga", 0.007, 0.5068, 0.0014], ["Ga", 0.1714, 0.8366, 0.0003], ["Ga", 0.0053, 0.0037, 0.0021], ["Ga", 0.1707, 0.3382, 0.9995], ["Ga", 0.3401, 0.6726, 0.9999], ["Ga", 0.3398, 0.1707, 0.0009], ["Ga", 0.505, 0.5017, 0.0009], ["Ga", 0.6723, 0.8369, 0.0005], ["Ga", 0.5048, 0.0055, 0.9982], ["Ga", 0.6746, 0.3369, 0.0018], ["Ga", 0.8383, 0.6681, 0.9988], ["Ga", 0.8395, 0.1741, 0.9981], ["N", 0.1755, 0.673, 0.014], ["N", 0.3387, 0.003, 0.0135], ["N", 0.172, 0.172, 0.0135], ["N", 0.3379, 0.5036, 0.0133], ["N", 0.5068, 0.839, 0.0132], ["N", 0.5054, 0.3365, 0.0143], ["N", 0.6719, 0.6697, 0.013], ["N", 0.8379, 0.0059, 0.013], ["N", 0.672, 0.1671, 0.0134], ["N", 0.8394, 0.5063, 0.0146], ["N", 0.0031, 0.8355, 0.0139], ["N", 0.0053, 0.3378, 0.0136], ["Ga", 0.1681, 0.6677, 0.0554], ["Ga", 0.3344, 0.0001, 0.055], ["Ga", 0.1677, 0.168, 0.0553], ["Ga", 0.3335, 0.5004, 0.0551], ["Ga", 0.5008, 0.8345, 0.0549], ["Ga", 0.5007, 0.3337, 0.0556], ["Ga", 0.6678, 0.6671, 0.055], ["Ga", 0.8336, 0.0014, 0.055], ["Ga", 0.6672, 0.1658, 0.0549], ["Ga", 0.8341, 0.5014, 0.0556], ["Ga", 0.0001, 0.8328, 0.0553], ["Ga", 0.0004, 0.3335, 0.0551], ["N", 0.0, 0.5, 0.0689], ["N", 0.1667, 0.8333, 0.0689], ["N", 0.0, 0.0, 0.0689], ["N", 0.1667, 0.3333, 0.0689], ["N", 0.3333, 0.6667, 0.0689], ["N", 0.3333, 0.1667, 0.0689], ["N", 0.5, 0.5, 0.0689], ["N", 0.6667, 0.8333, 0.0689], ["N", 0.5, 0.0, 0.0689], ["N", 0.6667, 0.3333, 0.0689], ["N", 0.8333, 0.6667, 0.0689], ["N", 0.8333, 0.1667, 0.0689], ["Ga", 0.0, 0.5, 0.1106], ["Ga", 0.1667, 0.8333, 0.1106], ["Ga", 0.0, 0.0, 0.1106], ["Ga", 0.1667, 0.3333, 0.1106], ["Ga", 0.3333, 0.6667, 0.1106], ["Ga", 0.3333, 0.1667, 0.1106], ["Ga", 0.5, 0.5, 0.1106], ["Ga", 0.6667, 0.8333, 0.1106], ["Ga", 0.5, 0.0, 0.1106], ["Ga", 0.6667, 0.3333, 0.1106], ["Ga", 0.8333, 0.6667, 0.1106], ["Ga", 0.8333, 0.1667, 0.1106], ["N", 0.1667, 0.6667, 0.1242], ["N", 0.3333, 1.0, 0.1242], ["N", 0.1667, 0.1667, 0.1242], ["N", 0.3333, 0.5, 0.1242], ["N", 0.5, 0.8333, 0.1242], ["N", 0.5, 0.3333, 0.1242], ["N", 0.6667, 0.6667, 0.1242], ["N", 0.8333, 1.0, 0.1242], ["N", 0.6667, 0.1667, 0.1242], ["N", 0.8333, 0.5, 0.1242], ["N", 0.0, 0.8333, 0.1242], ["N", 1.0, 0.3333, 0.1242], ["Ga", 0.1667, 0.6667, 0.1659], ["Ga", 0.3333, 1.0, 0.1659], ["Ga", 0.1667, 0.1667, 0.1659], ["Ga", 0.3333, 0.5, 0.1659], ["Ga", 0.5, 0.8333, 0.1659], ["Ga", 0.5, 0.3333, 0.1659], ["Ga", 0.6667, 0.6667, 0.1659], ["Ga", 0.8333, 1.0, 0.1659], ["Ga", 0.6667, 0.1667, 0.1659], ["Ga", 0.8333, 0.5, 0.1659], ["Ga", 0.0, 0.8333, 0.1659], ["Ga", 1.0, 0.3333, 0.1659], ["N", 0.0, 0.5, 0.1795], ["N", 0.1667, 0.8333, 0.1795], ["N", 0.0, 0.0, 0.1795], ["N", 0.1667, 0.3333, 0.1795], ["N", 0.3333, 0.6667, 0.1795], ["N", 0.3333, 0.1667, 0.1795], ["N", 0.5, 0.5, 0.1795], ["N", 0.6667, 0.8333, 0.1795], ["N", 0.5, 0.0, 0.1795], ["N", 0.6667, 0.3333, 0.1795], ["N", 0.8333, 0.6667, 0.1795], ["N", 0.8333, 0.1667, 0.1795], ["Ga", 0.0, 0.5, 0.2212], ["Ga", 0.1667, 0.8333, 0.2212], ["Ga", 0.0, 0.0, 0.2212], ["Ga", 0.1667, 0.3333, 0.2212], ["Ga", 0.3333, 0.6667, 0.2212], ["Ga", 0.3333, 0.1667, 0.2212], ["Ga", 0.5, 0.5, 0.2212], ["Ga", 0.6667, 0.8333, 0.2212], ["Ga", 0.5, 0.0, 0.2212], ["Ga", 0.6667, 0.3333, 0.2212], ["Ga", 0.8333, 0.6667, 0.2212], ["Ga", 0.8333, 0.1667, 0.2212], ["N", 0.1667, 0.6667, 0.2348], ["N", 0.3333, 1.0, 0.2348], ["N", 0.1667, 0.1667, 0.2348], ["N", 0.3333, 0.5, 0.2348], ["N", 0.5, 0.8333, 0.2348], ["N", 0.5, 0.3333, 0.2348], ["N", 0.6667, 0.6667, 0.2348], ["N", 0.8333, 1.0, 0.2348], ["N", 0.6667, 0.1667, 0.2348], ["N", 0.8333, 0.5, 0.2348], ["N", 0.0, 0.8333, 0.2348], ["N", 1.0, 0.3333, 0.2348], ["H", 0.3333, 1.0, 0.2565], ["H", 0.1667, 0.1667, 0.2565], ["H", 0.3333, 0.5, 0.2565], ["H", 0.5, 0.8333, 0.2565], ["H", 0.6667, 0.6667, 0.2565], ["H", 0.6667, 0.1667, 0.2565], ["H", 0.8333, 0.5, 0.2565], ["H", 0.0, 0.8333, 0.2565], ["H", 1.0, 0.3333, 0.2565], ["O", 0.3415, 0.6599, 0.6362], ["Zn", 0.2555, 0.2414, 0.8826], ["O", 0.8212, 0.3022, 0.6843], ["Hf", 0.0156, 0.7561, 0.8272], ["O", 0.1802, 0.349, 0.9594], ["O", 0.2078, 0.4772, 0.7378], ["O", 0.4928, 0.5836, 0.7452], ["O", 0.0072, 0.9456, 0.7429], ["Zn", 0.7627, 0.0383, 0.8818], ["O", 0.632, 0.9943, 0.6845], ["O", 0.8618, 0.0108, 0.9137], ["O", 0.0102, 0.7316, 0.689], ["Hf", 0.059, 0.5086, 0.8802], ["O", 0.0086, 0.0097, 0.9617], ["Zn", 0.2276, 0.8598, 0.8822], ["Zn", 0.5508, 0.9433, 0.7235], ["O", 0.4166, 0.665, 0.6919], ["Zn", 0.981, 0.312, 0.6573], ["O", 0.5846, 0.2914, 0.9104], ["O", 0.8707, 0.2046, 0.9588], ["O", 0.256, 0.568, 0.8618], ["O", 0.478, 0.681, 0.9121], ["O", 0.086, 0.5254, 0.6901], ["O", 0.4959, 0.4851, 0.9609], ["O", 0.1567, 0.1965, 0.8476], ["Zn", 0.3816, 0.395, 0.8014], ["O", 0.3282, 0.8436, 0.687], ["Hf", 0.0158, 0.6665, 0.9345], ["O", 0.3697, 0.6785, 0.9607], ["O", 0.4877, 0.1574, 0.6821], ["O", 0.1916, 0.9111, 0.8471], ["Hf", 0.6653, 0.6846, 0.7141], ["O", 0.6816, 0.3375, 0.9636], ["O", 0.1611, 0.8404, 0.9612], ["O", 0.6858, 0.8405, 0.9597], ["O", 0.6609, 0.8471, 0.7366], ["O", 0.4769, 0.9895, 0.6378], ["Zn", 0.6504, 0.4997, 0.6519], ["Hf", 0.0789, 0.3158, 0.7637], ["O", 0.7088, 0.8805, 0.7902], ["Hf", 0.5886, 0.3654, 0.8716], ["O", 0.9827, 0.3742, 0.846], ["O", 0.1517, 0.1412, 0.9159], ["Hf", 0.6523, 0.1706, 0.6597], ["O", 0.9406, 0.3202, 0.7928], ["Zn", 0.4225, 0.5688, 0.8754], ["O", 0.9775, 0.4708, 0.6362], ["Zn", 0.8226, 0.9317, 0.8224], ["O", 0.3, 0.1465, 0.6372], ["Hf", 0.9288, 0.541, 0.6717], ["Zn", 0.6923, 0.6316, 0.8295], ["O", 0.3977, 0.7937, 0.7463], ["Zn", 0.5655, 0.3395, 0.6998], ["O", 0.5528, 0.5744, 0.7982], ["Hf", 0.0253, 0.2359, 0.8276], ["O", 0.0429, 0.3429, 0.9047], ["O", 0.6565, 0.3227, 0.6354], ["Zn", 0.2698, 0.1042, 0.8344], ["Hf", 0.1547, 0.1761, 0.6597], ["O", 0.9719, 0.1389, 0.6803], ["O", 0.6808, 0.3458, 0.785], ["Zn", 0.9628, 0.8226, 0.658], ["O", 0.1281, 0.7104, 0.7417], ["Hf", 0.5265, 0.735, 0.7732], ["Zn", 0.8005, 0.2021, 0.7184], ["Hf", 0.5337, 0.847, 0.9371], ["O", 0.6009, 0.9857, 0.9041], ["Hf", 0.0188, 0.2031, 0.9317], ["O", 0.8422, 0.6435, 0.6374], ["O", 0.3598, 0.4106, 0.9038], ["Zn", 0.5252, 0.3351, 0.9455], ["Hf", 0.3532, 0.4098, 0.724], ["O", 0.7112, 0.3419, 0.8456], ["Hf", 0.1651, 0.0605, 0.7717], ["O", 0.3302, 0.0034, 0.9096], ["O", 0.7416, 0.4909, 0.6875], ["O", 0.8143, 0.8345, 0.6883], ["O", 0.6436, 0.8399, 0.6377], ["O", 0.1086, 0.8764, 0.7917], ["Hf", 0.8645, 0.4277, 0.8171], ["O", 0.0135, 0.8427, 0.9167], ["O", 0.5067, 0.9908, 0.9589], ["Zn", 0.3502, 0.5027, 0.6583], ["O", 0.163, 0.6947, 0.9047], ["Hf", 0.4765, 0.817, 0.6614], ["O", 0.2606, 0.3421, 0.6861], ["O", 0.8519, 0.6892, 0.959], ["O", 0.4739, 0.3095, 0.7374], ["O", 0.5775, 0.5389, 0.8624], ["O", 0.0091, 0.5287, 0.9632], ["Zn", 0.8385, 0.9782, 0.7585], ["Hf", 0.2983, 0.9901, 0.6657], ["Zn", 0.7041, 0.5324, 0.7743], ["O", 0.9029, 0.4912, 0.9106], ["O", 0.1504, 0.3282, 0.6351], ["O", 0.0252, 0.1121, 0.7923], ["O", 0.1673, 0.0346, 0.6866], ["Hf", 0.3574, 0.5058, 0.9385], ["O", 0.2068, 0.3997, 0.8024], ["Hf", 0.2454, 0.7971, 0.7757], ["O", 0.8334, 0.5928, 0.807], ["Zn", 0.8087, 0.9819, 0.6589], ["Zn", 0.9793, 0.7522, 0.729], ["O", 0.805, 0.151, 0.6359], ["Zn", 0.9805, 0.0068, 0.7065], ["Zn", 0.529, 0.1014, 0.9191], ["O", 0.3476, 0.1691, 0.9616], ["O", 0.4058, 0.2221, 0.8619], ["O", 0.7805, 0.6497, 0.7415], ["O", 0.3337, 0.0097, 0.7643], ["Hf", 0.5186, 0.1993, 0.7632], ["O", 0.3438, 0.2044, 0.7971], ["O", 0.3775, 0.7383, 0.7982], ["Zn", 0.2333, 0.582, 0.8209], ["O", 0.8667, 0.8042, 0.8383], ["O", 0.9776, 0.5982, 0.8538], ["Hf", 0.2422, 0.6611, 0.7126], ["O", 0.1614, 0.8504, 0.6376], ["Zn", 0.8417, 0.3604, 0.943], ["Hf", 0.8657, 0.8616, 0.9376], ["O", 0.4916, 0.4925, 0.6359], ["O", 0.9881, 0.9936, 0.6369], ["O", 0.621, 0.1324, 0.7394], ["O", 0.2123, 0.2458, 0.7499], ["O", 0.102, 0.6405, 0.8041], ["O", 0.9184, 0.1655, 0.7412], ["O", 0.5242, 0.5, 0.6965], ["Hf", 0.2054, 0.0162, 0.9365], ["O", 0.845, 0.0809, 0.8461]]}, "definitions": "The barrier for holes is the channel's valence edge less the insulator's, and that for electrons is the insulator's conduction edge less the channel's. By our own rule, the glass's valence edge passes over one filled level for every 20 anions, which in oxides usually puts it 0.2 to 0.7 eV under the highest, and with nitrogen can put it further. Its conduction edge passes over up to as many empty levels that are spread over fewer than ten atoms.", "run_times": ["r²SCAN and HSE06 on the channel's crystal (4 atoms): 11 s on 16 vCPUs (Intel Xeon).", "melt, quench and vibrations of the glass with PET-MAD, 6 runs (115 atoms): 2,592 to 3,859 s each on 4 vCPUs (AMD EPYC).", "r²SCAN relaxation of the glass in the DFT code, 6 runs (115 atoms): 152 to 586 s each on 16 vCPUs (AMD EPYC, Intel Xeon).", "levels of the glass in the DFT code, once with HSE06 and twice with dielectric-dependent PBE0, 6 runs (115 atoms): 566 to 1,072 s each on 16 vCPUs (AMD EPYC, Intel Xeon).", "melt and quench of the insulator on the channel with PET-MAD, 10 runs (297 atoms): 714 to 2,907 s each on 16 vCPUs (AMD EPYC, Intel Xeon).", "r²SCAN relaxation of the stack in the DFT code, 10 runs (387 atoms): 479 to 3,977 s each on 16 vCPUs (AMD EPYC, Intel Xeon)."]}